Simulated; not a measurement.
{"formula": "CsCaF3", "space_group": "Pm-3m", "property": "point defect", "of": {"defect": "interstitial F"}, "method": {"name": "DD-RSH-CAM supercell at one k-point, with the atoms held where r²SCAN left them after a search in PBEsol, and corrected for its size", "program": "VASP 6.6.1, with our DFT code for the band gap and the permittivities, and pydefect 0.10.1 for the correction"}, "notes": ["Charges from +1 to −1 were calculated, in a supercell of 50 atoms whose images lie 10.1 Å apart. There, at one mean-value k-point, away from Γ, VASP relaxed eleven defect structures with PBEsol, and then, with r²SCAN, the best at each charge that the defect held. A relaxation stops, often at its first step in the second functional, once it is predicted to gain under 4 meV more in the first or 8 meV in the second, and that gain is counted. One that runs out of steps may have up to 50 meV left. The size correction (after Kumagai and Oba) uses a static permittivity of 8.1.", "Each charge's spin was chosen at a k-point that splits degenerate levels, and in PBEsol unless another came close there, so a higher one may be the true one. Only its likeliest places were calculated, so a lower one may have been missed. Only the nearest neighbours are listed, so longer bonds may be left out.", "The remaining notes are on the crystal's structure and ground state.", "The gap of a halide in r²SCAN is typically 25 to 35% too narrow, by our tests."], "caution": "Some of these results are doubtful; see the notes after them.", "values": {"host_band_gap_eV": 12.9, "stable_charges": [1, 0, -1], "transition_levels": [{"charges": "+1/0", "above_valence_band_eV": 1.82, "below_conduction_band_eV": 11.08}, {"charges": "0/-1", "above_valence_band_eV": 5.23, "below_conduction_band_eV": 7.67}]}, "structure": {"cell": {"a": 4.517}, "sites": [["Cs", "1a", 0, 0, 0], ["Ca", "1b", 0.5, 0.5, 0.5], ["F", "3c", 0, 0.5, 0.5]], "relaxed_in": "r²SCAN", "starting_structure": "a calculated one from the Materials Project"}, "ground_state": {"method": "r²SCAN", "program": "our DFT code", "energy_above_hull_meV_per_atom": 0, "magnetic_order": "none"}, "notes_on_the_results": {"notes": ["VASP then ran DD-RSH-CAM on three of the defect's structures and on the perfect cell, with the atoms held. Those are the states that were stable in r²SCAN or might become so, and the hybrid hasn't tested any other charge. The valence-band top is the perfect cell's highest level, moved by r²SCAN's step from its k-point to the true top, and the gap of 12.9 eV is DD-RSH-CAM's by our DFT code. DD-RSH-CAM's share of exact exchange falls from 100% at short range to 44% at long range, which is the inverse of the crystal's electronic permittivity, and is half way between at 0.3 Å.", "As the Fermi level rises through the gap, the defect's charge goes from +1 to 0, then −1. (+1/0) lies 1.82 eV above the valence-band top and 11.08 eV below the conduction-band bottom. (0/−1) lies 5.23 eV above the valence-band top and 7.67 eV below the conduction-band bottom.", "Counting from the valence-band top, the study from r²SCAN's energies, in HSE06's gap of 9.2 eV, has (+1/0) at 0.61 eV; (0/−1) at 2.71 eV. That puts (+1/0) 8.63 eV and (0/−1) 6.53 eV below HSE06's conduction-band bottom.", "At a charge of −1, it has 2 Ca at 2.32 Å, 3 F at 2.41 to 2.73 Å and 2 Cs at 2.70 Å, and one F atom has moved 1.2 Å away from it. At a charge of 0, with one unpaired electron and 98% of the atoms' spin on two F, it has 1 F at 1.91 Å, and one F atom has moved 1.0 Å away from it. At a charge of +1, it has 2 F at 1.72 to 1.78 Å.", "At a charge of +1, DD-RSH-CAM leaves a force of 2.6 eV/Å, net of any in the perfect cell, on an atom, so that state might gain up to some tenths of an eV by relaxing.", "In r²SCAN another spin lay about as low at a charge of +1. The hybrid wasn't run with that spin, so such a charge may be more stable than it seems here.", "In the study in r²SCAN, the last hole at a charge of +1 is bound hardly more deeply, if at all, than one that traps itself in the perfect crystal, which gains 1.48 eV with its self-interaction avoided. So it may belong or pass to the host, and that charge may not be stable. In our tests on seven alkali halides, DD-RSH-CAM's gap was within 0.45 eV of the measured one in five, and 0.8 and 1.3 eV too wide in the two fluorides. So this gap may be too wide, and levels may lie nearer one edge or both than is given."], "on_the_method": {"known_error": "This sort of defect wasn't checked systematically, but donors' levels deeper than 0.1 eV were 0.4 eV from measured ones on average, and anion vacancies' 0.2 eV."}}, "run_times": {"this_property": ["Our DFT code, r²SCAN DFPT permittivity and Born charges with their ground state (5 atoms, 5×5×5 k-mesh, further k-points of its own for the field's response): 6 s on 4 vCPUs (AMD EPYC).", "Our DFT code, RPA@r²SCAN dielectric matrix at one q-point with its ground state (5 atoms, 4 k-points, 827 empty bands, 150 eV screening cutoff): 9 s on 4 vCPUs (Intel Xeon).", "Our DFT code, DD-RSH-CAM single point (5 atoms, 54 k-points): 17 s on 16 vCPUs (Intel Xeon).", "Our DFT code, DD-RSH-CAM's screened stand-in single point with band energies (5 atoms, 54 k-points, bands at 1 k-point): 7 s on 16 vCPUs (Intel Xeon).", "Our DFT code, r²SCAN single point (5 atoms, 5×5×5 k-mesh): 4 s on 4 vCPUs (Intel Xeon).", "Our DFT code, HSE06 single point with band energies (5 atoms, 54 k-points, bands at 1 k-point): 6 s on 16 vCPUs (AMD EPYC).", "Our DFT code, r²SCAN single point with band energies (5 atoms, 256 k-points, bands at 4 k-points): 5 s on 4 vCPUs (Intel Xeon).", "Our DFT code, r²SCAN DFPT Γ-point phonons, permittivity and Born charges with their ground state (5 atoms, 5×5×5 k-mesh, further k-points of its own for the field's response): 15 s on 4 vCPUs (AMD EPYC).", "pydefect, finite-size charge corrections, 14 runs: 1 to 3 s each on 4 vCPUs, summing to 20 s.", "Its runs, timed or not, include those on the perfect crystal, and the semilocal search for the defect's structures."]}}